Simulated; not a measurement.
{"formula": "Ag3Al4", "space_group": "R3m", "property": "orbital make-up of the electronic states", "method": {"name": "r²SCAN, with Löwdin's projections of the states", "program": "our DFT code", "known_error": "In our tests on 61 crystals, our DFT code and VASP agreed within 0.05 eV on a centre and 1 point on a share nine times in ten, but another choice of orbitals often changes a share by 10 to 60% of itself, and typically moves a centre by 0.1 eV, or by 0.3 for an early metal's d and 0.7 for a metal's p."}, "notes": ["Our DFT code projects the states on free atoms' orbitals, made orthogonal by Löwdin's method, and our own script averages over energy, so counts and shares are approximate.", "A shell's centre is the mean energy of the middle 80% of its filled states, over all its element's atoms, and its marks are the means around their 10% and 90% points. Its count includes its share of the bonds, so a formally empty shell has one too.", "Energies are from the Fermi level, and states are counted down to −12 eV, or −17 for Al 3p. A shell may have gaps between its marks, so its centre is a mean and needn't be a level. Weight in a distant band can pull a mark far out, and the centre too.", "Densities of states are of both spins, and are converged to about 5%, except beside narrow peaks and in dips. Those at the Fermi level are averaged over about 0.1 eV, so beside a steep edge they take in its tail."], "caution": "Some of these results are doubtful; see the notes after them.", "structure": {"cell": {"a": 2.912, "c": 46.988}, "sites": [["Ag", "3a", 0, 0, 0], ["Ag", "3a", 0, 0, 0.1453], ["Ag", "3a", 0, 0, 0.4277], ["Al", "3a", 0, 0, 0.286], ["Al", "3a", 0, 0, 0.5723], ["Al", "3a", 0, 0, 0.7144], ["Al", "3a", 0, 0, 0.8585]], "relaxed_in": "r²SCAN", "starting_structure": "a calculated one from the Alexandria database"}, "values": {"filled_shells": {"Ag 4d": {"electrons_per_atom": 9.8, "centre_eV": -5.52, "lower_mark_eV": -6.8, "upper_mark_eV": -4.1}, "Al 3p": {"electrons_per_atom": 2.2, "centre_eV": -4.31, "lower_mark_eV": -8.5, "upper_mark_eV": -0.8}}, "states_at_the_fermi_level_per_eV_per_atom": 0.24, "mean_states_per_eV_per_atom_in_ranges_from_the_fermi_level": {"−1.5 to 0 eV": 0.3, "−0.3 to 0 eV": 0.26, "0 to 0.3 eV": 0.31, "0 to 1.5 eV": 0.33}, "shares_at_the_fermi_level_percent": {"Al 3p": 46, "Ag 4d": 7, "the rest": 47}, "states_at_the_fermi_level_per_eV_per_atom_of_its_element": {"Ag 4d": 0.039, "Al 3p": 0.19}}, "ground_state": {"method": "r²SCAN", "program": "our DFT code", "energy_above_hull_meV_per_atom": 22, "magnetic_order": "none"}, "notes_on_the_results": {"notes": ["Within 1.5 eV of the Fermi level the density of states, per eV and atom and averaged over about 0.1 eV, is highest (0.39) at +0.35 eV. Within 1.5 eV of the Fermi level it is lowest (0.23) at −0.05 eV.", "The rest of the states lies in shells that aren't named, such as most elements' outer s, or in no orbital, as between the atoms. At the Fermi level it is so large that the named shells are a poor description. Most metals' empty p shells aren't projected on, so their neighbours' counts and shares take in part of that weight.", "The remaining notes are on the crystal's structure and ground state.", "Another structure of this formula, one from Alexandria in space group R-3m, lies 8 meV per atom below the crystal."]}, "run_times": {"this_property": ["Our DFT code, r²SCAN single point with density of states (7 atoms, 14×14×14 k-mesh, 26×26×26 k-mesh for the density of states): 46 s on 16 vCPUs (AMD EPYC)."]}}